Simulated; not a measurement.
{"step": "Ti(N(CH3)2)2Cl* + Al(CH3)3Cl* → Ti(N(CH3)2)2(CH3)Cl* + Al(CH3)2Cl*", "face": "γ-TiAl(110)", "about": "Part of a network of reactions for the thermal atomic layer deposition of TiAl on itself. The slab was cut from the crystal at rev-vdW-DF2's lattice (a = 2.808, c = 4.064 Å), and is 8.4 Å thick, with its lowest 57% of atoms held and Al outermost. Its indices are those of the usual four-atom cell, whose a is √2 times that one. In rev-vdW-DF2 it had the lowest surface energy, by only 1 to 3%, of 8 endings of 5 low-index faces that aren't polar, each in its smallest cell, at chemical potentials midway between those of the film's equilibria with its two neighbouring solids. In rev-vdW-DF2's tests of this slab with Cl, CO and an adatom, a finer k-mesh than the energies' moved an energy of adsorption by up to 0.02 eV (1.3%), a wider cell (where the site was the same) by 0.02 eV (1.4%), and more held layers by 0.09 eV (6.0%), where the percentages are of those energies' mean size. The film is taken to be this form of the crystal, though it may grow in another, or be amorphous. The clean slab has no moment in rev-vdW-DF2, but r²SCAN+rVV10 has a magnetic state that is 5 meV an atom lower, which isn't used.", "method": "Plane-wave PAW DFT in our DFT code. rev-vdW-DF2 made the structures and vibrations, from starts that learned potentials proposed, and r²SCAN+rVV10, optB88-vdW and RPBE are single points on those structures. optB88-vdW is close kin to rev-vdW-DF2, so their agreement shows little, and RPBE has no dispersion, so it binds large fragments too weakly. A star marks what is adsorbed. Each fragment is alone in its cell on a clean face, where a film that grows is crowded and rough. Energies are electronic, with no zero-point energy unless they say so. The slab is Al64Ti48, with its lowest 64 atoms held, in a cell of 1.83 nm² by 27.5 Å, with a dipole correction. Its k-mesh is 2×2 shifted for structures and 2×2 shifted for energies, which are extrapolated from a Gaussian smearing of 0.2 eV. Each energy had a search for lower electronic states. rev-vdW-DF2's also tested for a magnet, and the other methods have spin only where it found one. Wavenumbers are with the slab held still, so by the reduced mass the stretch of a bond to one of its atoms is too low, by up to about half where that atom is much the lighter. Reactants and products are each at their lowest found, and apart, from runs that aren't among those timed here. For a metal complex that any cycle doses, a whole silane, H2, O2, O3 and N2O, that is only among the forms in which it lands from the gas. Atoms count as bonded within 1.22 times the sum of their covalent radii plus 0.1 Å, and hollows of different stacking aren't told apart.", "search": "The learned potential PET-MAD began 36 scans and 80 guesses with the bonds half made, and refined the lowest. Another learned potential climbed from 32 copies of the lowest tops. DFT tried 1 of the lowest paths, and a lower one may exist. Moves between sites and conformers are taken to be faster than the step. One calculator jumped between all these structures, which is the likely cause of any warning on its trajectory's energy.", "known_errors": ["Against 15 barriers of small molecules on Ru, Rh, Ir and NiAl, derived from measurements (three are those of functionals that match molecular beams, one of them RPBE), the mean absolute error was 0.41 eV (46% of the mean size) in rev-vdW-DF2, 0.50 (55%) in r²SCAN+rVV10, 0.35 (39%) in optB88-vdW and 0.16 (18%) in RPBE. On average rev-vdW-DF2 put the 7 from the gas 0.56 eV (77%) too low, the 5 splittings on the surface 0.29 eV (31%) too low and the 3 recombinations 0.28 eV (22%) too high. In rev-vdW-DF2, 29 differences between them of over 0.2 eV (0.87 on average) were 58% off, and 86% had the right sign. So rev-vdW-DF2 missed our pass mark (0.2 eV and 25%, with differences under 50% off and 85% right in sign). RPBE met it. Trends between faces are barely tested. No measured case had a halogen, a precursor or a large ligand, or was on Mo or a silicide.", "In all 26 whole reactions that were checked against tabulated enthalpies (of metal halides, carbonyls and RuO₄), all four methods put the way from the gaseous precursor to the film too far uphill, by a mean 1.6 to 1.9 eV a molecule (47% to 57% of the mean size). Their spread doesn't show this error, and how it's shared among the steps is unknown.", "A random 162 steps were searched again on PET-MAD alone, about three times as hard and from another seed. In rev-vdW-DF2 its top was over 0.1 eV lower (about 14% of a typical barrier) in 24, and that much higher in 11. Only 10 of the lower ones were converged saddles that lead to the products, and those were at most 0.5 eV lower.", "As a test of the program alone, VASP made r²SCAN+rVV10 single points on the same structures for 1099 steps of smaller fragments without spin. Its barriers differed from our DFT code's by a mean 0.004 eV (0.6% of their mean size), and by at most 0.03."], "outcome": "On the lowest proposed path DFT couldn't converge this step's saddle, so the barrier is only an estimate, which may be too high or too low. The top is no stationary point: DFT relaxed it with its reacting coordinates held where PET-MAD's path was highest, and with springs on any other bond within the adsorbate that was about to part. Its distances from the slab were held too, as a first relaxation slid away from that point or was otherwise unsound. ", "reaction_energy_eV": {"rev-vdW-DF2": -0.51, "r²SCAN+rVV10": -0.63, "optB88-vdW": -0.4, "RPBE": 0.04, "range": "0.67 eV, 170% of their mean size (0.23 eV without RPBE)", "signs": "differ, but only by RPBE's"}, "in_rev-vdW-DF2": {"apart": {"Ti(N(CH3)2)2Cl*": "Ti to 4 Al and 1 Ti; N to 1 Al (×2)", "Al(CH3)3Cl*": "C to 1 Al; Cl to 1 Al", "Al(CH3)2Cl*": "Al to 4 Al and 1 Ti; C to 1 Al; Cl to 1 Al", "Ti(N(CH3)2)2(CH3)Cl*": "Ti to 4 Al and 1 Ti; C to 1 Al; N to 1 Al (×2); Cl to 1 Al"}, "at_the_top": {"bonds_to_the_slab_Å": {"Ti1–Al(s)": [2.62, 2.88, 2.95], "Ti1–Ti(s)": [2.83, 3.35], "N6–Al(s)": [2.01], "N15–Al(s)": [2.03], "Cl20–Ti(s)": [2.66], "Cl20–Al(s)": [2.69], "C26–Al(s)": [2.14]}, "own_bonds_Å": {"Ti1–N6": 2.25, "C2–N6": 1.47, "N6–C7": 1.48, "Ti1–N15": 2.21, "C11–N15": 1.48, "N15–C16": 1.48, "Ti1–Cl20": 2.55, "Al21–C22": 1.95, "Ti1–C26": 2.35, "Al21–C30": 1.95, "Al21–Cl34": 2.15}, "bader_charge_e": -1.85, "bader_charges_e": {"Ti1": 1.22, "C2": 0.29, "N6": -1.34, "C7": 0.3, "C11": 0.3, "N15": -1.34, "C16": 0.3, "Cl20": -0.75, "Al21": 2.26, "C22": -0.76, "C26": -0.65, "C30": -0.74, "Cl34": -0.84}, "work_function_eV": {"clean": 4.27, "with_it": 3.48}, "d_band_centre_of_the_bonded_atoms_when_clean_eV": 1.13, "largest_move_of_a_slab_atom_Å": 0.3, "wavenumbers_cm-1": "94i 16i 20 32 45 52 68 75 82 89 95 107 114 126 145 154 158 159 170 187 191 197 207 222 228 241 250 251 263 283 297 319 327 362 383 397 413 419 501 525 563 584 617 621 667 698 707 725 884 891 1012 1021 1069 1072 1073 1092 1119 1123 1182 1184 1185 1187 1194 1330 1376 1382 1382 1389 1392 1397 1400 1403 1412 1414 1422 1426 1433 1434 1447 1451 1459 2789 2859 2875 2885 2886 2907 2912 2924 2930 2930 2933 2956 2966 2977 2987 2996 3007 3012 3027 3031 3044"}}, "notes": ["Whatever has over nine atoms other than H is in a wider cell than the rest. Each energy is taken against its own cell's clean slab."], "notes_on_the_results": {"doubts": ["The minimum just before the top, with the reactants side by side, lies 0.14 eV below them apart, so the barrier from there is that much higher."]}, "run_times": ["a search for a fragment's poses with the learned potential PET-MAD (132 atoms): 841 s on 16 vCPUs (AMD EPYC).", "a search for a step's saddles with the learned potential PET-MAD (146 atoms): 10,961 s on 16 vCPUs (Intel Xeon).", "rev-vdW-DF2 search for a saddle and its ends in our DFT code, with the learned potential PET-MAD choosing the steps (146 atoms): 6,417 s on 16 vCPUs (Intel Xeon).", "rev-vdW-DF2 relaxation of a slab in our DFT code (112 atoms): 58 s on 16 vCPUs (AMD EPYC).", "rev-vdW-DF2 single point on a slab in our DFT code, with a search for lower electronic states, 3 runs (112 to 146 atoms): 32 to 535 s each on 16 vCPUs (AMD EPYC).", "r²SCAN+rVV10 single point on a slab in our DFT code, with a search for lower electronic states, 2 runs (112 to 146 atoms): 96 to 239 s each on 16 vCPUs (AMD EPYC, Intel Xeon).", "optB88-vdW single point on a slab in our DFT code, with a search for lower electronic states, 2 runs (112 to 146 atoms): 53 to 147 s each on 16 vCPUs (AMD EPYC, Intel Xeon).", "RPBE single point on a slab in our DFT code, with a search for lower electronic states, 2 runs (112 to 146 atoms): 35 to 38 s each on 16 vCPUs (AMD EPYC).", "searches for saddles and their ends with a learned potential, and not DFT (146 atoms): 54 s on one shared H100.", "rev-vdW-DF2 relaxation of a held top in our DFT code, with the learned potential PET-MAD choosing the steps (146 atoms): 171 s on 16 vCPUs (Intel Xeon).", "rev-vdW-DF2 force constants of an adsorbate by finite differences in our DFT code, 6 runs (146 atoms): 1,003 to 3,349 s each on 16 vCPUs (AMD EPYC, Intel Xeon)."]}